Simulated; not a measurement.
{"series": "The ions of HfF2X2, in the gas", "what_changes": "the ligand X", "about": "These values are gathered from the members' own records, and the series may have further members that aren't given here. A pair of members is compared in the methods that have both. The methods disagree on it if two put it in opposite orders, each by more than any stated margin, and it's otherwise too close to tell if one is within that margin. Signs are counted likewise. A percentage is null where the mean size is within the margin. Agreement between methods doesn't show that they're right.", "quantities": [{"quantity": "the vertical ionisation energy, in eV", "methods_and_checks": ["Single points in PySCF, in a triple-zeta basis with diffuse functions (quadruple zeta for CCSD(T)), on ωB97X-D3(BJ) structures, with a shared spin–orbit shift and, unless the value is vertical, zero-point energy. A member may never have been made. The check that follows covers only the members that are marked as within it. On 24 measured vertical ionisation energies of transition metals' compounds (d⁰ and d¹⁰ halides and oxides, metallocenes and two carbonyls), ωB97M-V is off by a mean of 0.22 eV (2.3%), which passes the limit of 5% that was set beforehand, as do its trends."], "members": [{"member": "HfCp2F2 (X = Cp)", "ωB97M-V": 8.76, "PBE0-D3(BJ)": 8.47, "r²SCAN-D4": 8.3, "B2GP-PLYP-D3(BJ)": 8.61}, {"member": "HfH2F2 (X = H)", "ωB97M-V": 11.42, "PBE0-D3(BJ)": 11.16, "r²SCAN-D4": 11.03, "B2GP-PLYP-D3(BJ)": 11.3, "CCSD(T)": 11.41}, {"member": "HfF2Cl2 (X = Cl)", "ωB97M-V": 12.3, "PBE0-D3(BJ)": 11.93, "r²SCAN-D4": 11.73, "B2GP-PLYP-D3(BJ)": 12.2, "CCSD(T)": 12.37}, {"member": "HfF2(NMe2)2 (X = NMe2, dimethylamido)", "ωB97M-V": 8.4, "PBE0-D3(BJ)": 8.21, "r²SCAN-D4": 7.96, "B2GP-PLYP-D3(BJ)": 8.4}, {"member": "HfF2(OH)2 (X = OH, hydroxo)", "ωB97M-V": 12.2, "PBE0-D3(BJ)": 11.78, "r²SCAN-D4": 11.44, "B2GP-PLYP-D3(BJ)": 12.2, "CCSD(T)": 12.35}], "agreement": {"margin": 0.05, "all methods": {"on_each_member's_sign": {"agree": 5, "disagree": 0}, "on_each_pair's_order": {"agree": 9, "disagree": 0, "too_close_to_tell": 1}}, "PBE0-D3(BJ) against ωB97M-V": {"on_each_member's_sign": {"agree": 5, "disagree": 0}, "on_each_pair's_order": {"agree": 10, "disagree": 0}, "mean_difference": -0.306, "mean_absolute_difference_as_percent_of_the_mean_size": 2.9, "mean_absolute_difference_in_changes_between_members_as_percent_of_their_mean_size": 5.1}, "r²SCAN-D4 against ωB97M-V": {"on_each_member's_sign": {"agree": 5, "disagree": 0}, "on_each_pair's_order": {"agree": 10, "disagree": 0}, "mean_difference": -0.524, "mean_absolute_difference_as_percent_of_the_mean_size": 4.9, "mean_absolute_difference_in_changes_between_members_as_percent_of_their_mean_size": 7.7}, "B2GP-PLYP-D3(BJ) against ωB97M-V": {"on_each_member's_sign": {"agree": 5, "disagree": 0}, "on_each_pair's_order": {"agree": 9, "disagree": 0, "too_close_to_tell": 1}, "mean_difference": -0.074, "mean_absolute_difference_as_percent_of_the_mean_size": 0.7, "mean_absolute_difference_in_changes_between_members_as_percent_of_their_mean_size": 3.7}, "CCSD(T) against ωB97M-V": {"on_each_member's_sign": {"agree": 3, "disagree": 0}, "on_each_pair's_order": {"agree": 2, "disagree": 0, "too_close_to_tell": 1}, "mean_difference": 0.07, "mean_absolute_difference_as_percent_of_the_mean_size": 0.6, "mean_absolute_difference_in_changes_between_members_as_percent_of_their_mean_size": 18.2}}}, {"quantity": "the adiabatic ionisation energy, in eV", "methods_and_checks": ["Single points in PySCF, in a triple-zeta basis with diffuse functions (quadruple zeta for CCSD(T)), on ωB97X-D3(BJ) structures, with a shared spin–orbit shift and, unless the value is vertical, zero-point energy. A member may never have been made. Each ion has the lowest form that any start reached. Other isomers weren't searched for, and may lie lower. The check that follows covers only the members that are marked as within it. On 23 measured adiabatic ionisation energies of transition metals' compounds (small oxides, carbonyls, Cp compounds and three monofluorides), ωB97M-V is off by a mean of 0.22 eV (2.9%), which passes the limit of 5% that was set beforehand, as do its trends."], "members": [{"member": "HfCp2F2 (X = Cp)", "ωB97M-V": 8.39, "PBE0-D3(BJ)": 8.17, "r²SCAN-D4": 8.03, "B2GP-PLYP-D3(BJ)": 8.34}, {"member": "HfH2F2 (X = H)", "note": "HfH2F2⁺ has 1 new H–H contact at a bonding distance (0.76 Å). So this value isn't comparable with an intact ion's.", "ωB97M-V": 9.42, "PBE0-D3(BJ)": 9.27, "r²SCAN-D4": 9.2, "B2GP-PLYP-D3(BJ)": 9.27, "CCSD(T)": 9.33}, {"member": "HfF2Cl2 (X = Cl)", "ωB97M-V": 11.57, "PBE0-D3(BJ)": 11.4, "r²SCAN-D4": 11.38, "B2GP-PLYP-D3(BJ)": 11.58, "CCSD(T)": 11.68}, {"member": "HfF2(NMe2)2 (X = NMe2, dimethylamido)", "ωB97M-V": 7.76, "PBE0-D3(BJ)": 7.51, "r²SCAN-D4": 7.35, "B2GP-PLYP-D3(BJ)": 7.72}, {"member": "HfF2(OH)2 (X = OH, hydroxo)", "ωB97M-V": 11.44, "PBE0-D3(BJ)": 11.19, "r²SCAN-D4": 11.05, "B2GP-PLYP-D3(BJ)": 11.51, "CCSD(T)": 11.6}], "agreement": {"margin": 0.05, "all methods": {"on_each_member's_sign": {"agree": 5, "disagree": 0}, "on_each_pair's_order": {"agree": 10, "disagree": 0}}, "PBE0-D3(BJ) against ωB97M-V": {"on_each_member's_sign": {"agree": 5, "disagree": 0}, "on_each_pair's_order": {"agree": 10, "disagree": 0}, "mean_difference": -0.208, "mean_absolute_difference_as_percent_of_the_mean_size": 2.1, "mean_absolute_difference_in_changes_between_members_as_percent_of_their_mean_size": 2.6}, "r²SCAN-D4 against ωB97M-V": {"on_each_member's_sign": {"agree": 5, "disagree": 0}, "on_each_pair's_order": {"agree": 10, "disagree": 0}, "mean_difference": -0.314, "mean_absolute_difference_as_percent_of_the_mean_size": 3.2, "mean_absolute_difference_in_changes_between_members_as_percent_of_their_mean_size": 5.7}, "B2GP-PLYP-D3(BJ) against ωB97M-V": {"on_each_member's_sign": {"agree": 5, "disagree": 0}, "on_each_pair's_order": {"agree": 10, "disagree": 0}, "mean_difference": -0.032, "mean_absolute_difference_as_percent_of_the_mean_size": 0.7, "mean_absolute_difference_in_changes_between_members_as_percent_of_their_mean_size": 4.7}, "CCSD(T) against ωB97M-V": {"on_each_member's_sign": {"agree": 3, "disagree": 0}, "on_each_pair's_order": {"agree": 3, "disagree": 0}, "mean_difference": 0.06, "mean_absolute_difference_as_percent_of_the_mean_size": 1.1, "mean_absolute_difference_in_changes_between_members_as_percent_of_their_mean_size": 11.6}}}, {"quantity": "the adiabatic electron affinity, in eV", "methods_and_checks": ["Single points in PySCF, in a triple-zeta basis with diffuse functions (quadruple zeta for CCSD(T)), on ωB97X-D3(BJ) structures, with a shared spin–orbit shift and, unless the value is vertical, zero-point energy. A member may never have been made. Each ion has the lowest form that any start reached. Other isomers weren't searched for, and may lie lower. The check that follows covers only the members that are marked as within it. On 36 measured adiabatic electron affinities of transition metals' compounds (mostly oxides and carbonyls, with only two halides), ωB97M-V is off by a mean of 0.20 eV (9.8%), which passes the limit of 12% that was set beforehand, as do its trends."], "members": [{"member": "HfCp2F2 (X = Cp)", "note": "In ωB97M-V the anion lies above the neutral and a free electron, so it's at best metastable. HfCp2F2⁻ holds its electron so weakly that more diffuse functions might bind it markedly more.", "ωB97M-V": -0.27, "PBE0-D3(BJ)": -0.16, "r²SCAN-D4": -0.09, "B2GP-PLYP-D3(BJ)": -0.25}, {"member": "HfH2F2 (X = H)", "ωB97M-V": 0.31, "PBE0-D3(BJ)": 0.36, "r²SCAN-D4": 0.4, "B2GP-PLYP-D3(BJ)": 0.27, "CCSD(T)": 0.33}, {"member": "HfF2Cl2 (X = Cl)", "ωB97M-V": 0.83, "PBE0-D3(BJ)": 0.82, "r²SCAN-D4": 0.83, "B2GP-PLYP-D3(BJ)": 0.79, "CCSD(T)": 0.83}, {"member": "HfF2(NMe2)2 (X = NMe2, dimethylamido)", "note": "In ωB97M-V the anion lies above the neutral and a free electron, so it's at best metastable.", "ωB97M-V": -0.18, "PBE0-D3(BJ)": -0.18, "r²SCAN-D4": -0.13, "B2GP-PLYP-D3(BJ)": -0.19}, {"member": "HfF2(OH)2 (X = OH, hydroxo)", "note": "In ωB97M-V the anion lies above the neutral and a free electron, so it's at best metastable.", "ωB97M-V": -0.3, "PBE0-D3(BJ)": -0.22, "r²SCAN-D4": -0.19, "B2GP-PLYP-D3(BJ)": -0.26, "CCSD(T)": -0.21}], "agreement": {"margin": 0.05, "all methods": {"on_each_member's_sign": {"agree": 5, "disagree": 0}, "on_each_pair's_order": {"agree": 7, "disagree": 0, "too_close_to_tell": 3}}, "PBE0-D3(BJ) against ωB97M-V": {"on_each_member's_sign": {"agree": 5, "disagree": 0}, "on_each_pair's_order": {"agree": 7, "disagree": 0, "too_close_to_tell": 3}, "mean_difference": 0.046, "mean_absolute_difference_as_percent_of_the_mean_size": 13.2, "mean_absolute_difference_in_changes_between_members_as_percent_of_their_mean_size": 11.3}, "r²SCAN-D4 against ωB97M-V": {"on_each_member's_sign": {"agree": 5, "disagree": 0}, "on_each_pair's_order": {"agree": 8, "disagree": 0, "too_close_to_tell": 2}, "mean_difference": 0.086, "mean_absolute_difference_as_percent_of_the_mean_size": 22.8, "mean_absolute_difference_in_changes_between_members_as_percent_of_their_mean_size": 14.8}, "B2GP-PLYP-D3(BJ) against ωB97M-V": {"on_each_member's_sign": {"agree": 5, "disagree": 0}, "on_each_pair's_order": {"agree": 9, "disagree": 0, "too_close_to_tell": 1}, "mean_difference": -0.006, "mean_absolute_difference_as_percent_of_the_mean_size": 7.9, "mean_absolute_difference_in_changes_between_members_as_percent_of_their_mean_size": 7.7}, "CCSD(T) against ωB97M-V": {"on_each_member's_sign": {"agree": 3, "disagree": 0}, "on_each_pair's_order": {"agree": 3, "disagree": 0}, "mean_difference": 0.0367, "mean_absolute_difference_as_percent_of_the_mean_size": 7.6, "mean_absolute_difference_in_changes_between_members_as_percent_of_their_mean_size": 8.0}}}, {"quantity": "the peak of the total cross section for ionisation by electrons, in Å²", "methods_and_checks": ["The binary-encounter-Bethe (BEB) model, on PySCF's Hartree–Fock orbitals with its threshold moved to DFT's ionisation energy, or on G₀W₀'s levels from ωB97X-D3(BJ). Both have core potentials beyond Ne. On 1 measured peak cross section of a transition metal's compound, BEB on Hartree–Fock's levels is off by 0.30 Å² (2.0%), but that is too few to judge."], "members": [{"member": "HfCp2F2 (X = Cp)", "BEB on Hartree–Fock's levels": 25.4, "BEB on G₀W₀'s levels": 29.4}, {"member": "HfH2F2 (X = H)", "BEB on Hartree–Fock's levels": 6.3, "BEB on G₀W₀'s levels": 7.23}, {"member": "HfF2Cl2 (X = Cl)", "BEB on Hartree–Fock's levels": 10.6, "BEB on G₀W₀'s levels": 12.2}, {"member": "HfF2(NMe2)2 (X = NMe2, dimethylamido)", "BEB on Hartree–Fock's levels": 20.0, "BEB on G₀W₀'s levels": 23.1}, {"member": "HfF2(OH)2 (X = OH, hydroxo)", "BEB on Hartree–Fock's levels": 8.63, "BEB on G₀W₀'s levels": 10.3}], "agreement": {"BEB on G₀W₀'s levels against BEB on Hartree–Fock's levels": {"on_each_member's_sign": {"agree": 5, "disagree": 0}, "on_each_pair's_order": {"agree": 10, "disagree": 0}, "mean_difference": 2.26, "mean_absolute_difference_as_percent_of_the_mean_size": 15.9, "mean_absolute_difference_in_changes_between_members_as_percent_of_their_mean_size": 15.4}}}, {"quantity": "the mean static electronic polarisability, in Å³", "methods_and_checks": ["ωB97M-V without its VV10 term, in PySCF, with all electrons in x2c-TZVPPall and diffuse functions. The polarisability is the electronic part alone, from the dipole in small static fields. The check that follows covers only the members that are marked as within it. On 16 measured polarisabilities (of hydrides, halides, three metallocenes and OsO4), ωB97M-V is off by a mean of 0.31 Å³ (3.6%), which passes the limit of 6% that was set beforehand, as do its trends."], "members": [{"member": "HfCp2F2 (X = Cp)", "ωB97M-V": 20.1}, {"member": "HfH2F2 (X = H)", "ωB97M-V": 6.18}, {"member": "HfF2Cl2 (X = Cl)", "ωB97M-V": 9.46}, {"member": "HfF2(NMe2)2 (X = NMe2, dimethylamido)", "ωB97M-V": 16.0}, {"member": "HfF2(OH)2 (X = OH, hydroxo)", "ωB97M-V": 6.58}]}]}